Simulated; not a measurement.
{"formula": "MnAu8Zn2", "space_group": "C2/m", "property": "relaxed structure and formation energy", "method": {"name": "r²SCAN", "program": "dft", "known_error": "On magnetic metals in our tests, it missed measured formation enthalpies by 0.08 eV per atom and volumes by 2% on average. Its competing phases and elements may have used any of our builds. Put on one zero, their energies agreed within 0.13 meV per atom in nine of ten, but about one magnetic run in fifty ended in another state."}, "notes": ["A learned potential took the relaxation's first steps, and DFT finished it. No distortion of lower symmetry was looked for, except any that an order of spins or orbitals brings, so the crystal may be unstable against one.", "The values with spin–orbit coupling rest on a further run, with no atom moved and the spins started along c. All the others leave it out.", "The hull is built from a list of measured and predicted phases of these elements, in the same method. Most of those were relaxed by a learned potential and then loosely by DFT, which in a few left the potential's cell as it was.", "In our tests the cohesive energies of 22 transition metals missed by 0.4 eV per atom on average, and a compound carries its elements' errors in proportion.", "The states at the Fermi level are averaged over about 0.1 eV.", "A label such as Au1 counts that element's sites, in the structure's order.", "The formation energy is relative to antiferromagnetic δ-Mn (lower in r²SCAN than its usual form), fcc Au and hcp Zn.", "Our list of phases has no other structure of this formula, so none was compared.", "r²SCAN can give a metal moments that are too large, or that the real one lacks, and can choose the wrong order."], "values": {"formation_energy_eV_per_atom": -0.182, "energy_above_hull_meV_per_atom": 9, "cohesive_energy_eV_per_atom": 3.23, "band_gap_eV": 0.0, "states_at_fermi_level_per_eV_per_atom": 0.24, "unenhanced_sommerfeld_coefficient_mJ_per_K2_per_mol_of_atoms": 0.57, "density_g_per_cm3": 15.91, "volume_Å3_per_atom": 16.71, "magnetic_order": "ferromagnetic", "kind_of_order_is_decided_in_this_method": true, "net_moment_μB_per_formula_unit": 4.57, "formation_energy_with_spin_orbit_eV_per_atom": -0.19, "band_gap_with_spin_orbit_eV": 0.0, "states_at_fermi_level_with_spin_orbit_per_eV_per_atom": 0.25, "dimensions_of_bonding": 3, "is_polar": false, "nearest_neighbours_Å": {"Au–Zn": 2.68, "Mn–Au": 2.78}, "neighbours": {"Mn": "12 Au (2 at 2.78, 6 at 2.89 and 4 at 2.94 Å) [cuboctahedron]", "Au1": "3 Zn (2 at 2.68 and 1 at 2.90 Å), 8 Au at 2.83 to 3.24 Å and 1 Mn at 2.89 Å", "Au2": "3 Zn (1 at 2.71 and 2 at 2.89 Å), 1 Mn at 2.78 Å and 8 Au at 2.83 to 2.93 Å [cuboctahedron]", "Au3": "3 Zn (2 at 2.76 and 1 at 2.79 Å), 7 Au at 2.83 to 2.99 Å and 2 Mn at 2.94 Å [cuboctahedron]", "Au4": "1 Zn at 2.79 Å, 9 Au at 2.83 to 3.07 Å and 2 Mn at 2.89 Å [cuboctahedron]", "Zn": "10 Au at 2.68 to 2.90 Å and 2 Zn at 3.22 Å [cuboctahedron]"}, "shortest_distances_of_other_pairs_Å": {"Mn–Zn": 3.95}, "lowest_mixture_of_other_formulas": [{"formula": "Au3Zn", "space_group": "Cmce", "share_of_atoms": 0.727, "formation_energy_eV_per_atom": -0.149, "structure_is_from": "the Materials Project"}, {"formula": "MnAu2", "space_group": "I4/mmm", "share_of_atoms": 0.273, "formation_energy_eV_per_atom": -0.299, "structure_is_from": "the Materials Project"}], "energy_above_that_mixture_meV_per_atom": 9}, "structure": {"cell": {"a": 14.457, "b": 4.086, "c": 6.602, "beta": 109.47}, "sites": [["Mn", "2a", 0, 0, 0], ["Au", "4i", 0.1038, 0, 0.4569], ["Au", "4i", 0.1771, 0, 0.9205], ["Au", "4i", 0.3528, 0, 0.794], ["Au", "4i", 0.4595, 0, 0.2678], ["Zn", "4i", 0.2815, 0, 0.3458]], "relaxed_in": "r²SCAN", "before_relaxation": {"source": "a calculated one from the Alexandria database", "space_group": "C2/m", "cell": {"a": 14.425, "b": 4.2, "c": 6.61, "beta": 109.32}, "sites": [["Mn", "2a", 0, 0, 0], ["Au", "4i", 0.1018, 0, 0.455], ["Au", "4i", 0.1778, 0, 0.9215], ["Au", "4i", 0.3554, 0, 0.7982], ["Au", "4i", 0.4574, 0, 0.2677], ["Zn", "4i", 0.2794, 0, 0.3513]]}}, "run_times": {"relaxation_and_ground_state": ["The learned potential PET-OMat, first guess at the structure, which DFT may not use (11 atoms): 16 s on 4 vCPUs (AMD EPYC).", "r²SCAN single point (11 atoms, 60 k-points, spin-polarised): 20 s on 4 vCPUs (AMD EPYC).", "r²SCAN single point, 13 runs (spin-polarised): from 12 s (11 atoms, 240 k-points, light settings) to 1.9 min (44 atoms, 72 k-points, light settings) on 16 vCPUs (AMD EPYC), summing to 7.5 min.", "r²SCAN relaxation, 4 runs (spin-polarised): from 21 s (11 atoms, 225 k-points, 6 steps) to 1.9 min (22 atoms, 288 k-points, 8 steps) on 16 vCPUs (AMD EPYC), summing to 4.1 min.", "r²SCAN single point with band energies (11 atoms, 576 k-points, bands at 366 k-points, spin-polarised): 53 s on 16 vCPUs (AMD EPYC).", "r²SCAN single point with density of states (11 atoms, 135 k-points, 1,080-point k-mesh for the density of states, spin-polarised): 22 s on 16 vCPUs (AMD EPYC).", "r²SCAN+SOC single point with density of states (11 atoms, 135 k-points, 1,080-point k-mesh for the density of states): 1.7 min on 16 vCPUs (AMD EPYC).", "Together these used 3.9 vCPU-hours."]}}